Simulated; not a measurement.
{"formula": "Pd3CuAl4", "space_group": "R3", "property": "surface energy and work function", "of": {"face": "(0 1 -1 2)", "terminations": ["Al, with PdAl at 0.65 Å and Pd at 1.35 Å beneath it as cut", "Al, with PdAl at 0.65 Å and Cu at 1.35 Å beneath it as cut"]}, "method": {"name": "r²SCAN on a slab", "program": "dft", "known_error": "In our r²SCAN tests, work functions were 0.2 eV too low on average and up to 0.7 (37 faces of 16 crystals), and five elements' mean surface energies within 21% of measurement; compounds' are untested."}, "notes": ["The surface stress is rough: in our test on one face of a metal, it went from 0.8 to 1.9 N/m with the mesh and the thickness.", "The cut breaks 24.2 Al–Al (2.98 to 2.99 Å), 21.2 Pd–Al (2.53 to 2.64 Å), 9.1 Cu–Al (2.53 to 2.63 Å), 6.0 Pd–Cu (2.96 Å) and 6.0 Pd–Pd (2.96 Å) bonds per nm², for the two new faces together.", "The slab's two sides differ, so its energy and stress are their means, and any pair of numbers is in the order of the terminations.", "The slab is bare and stoichiometric. A learned potential (PET-OMat) chose its cut and starting positions, from which r²SCAN relaxed it, with its middle held. A reconstruction may have been missed, and no other thickness was tried."], "caution": "The crystal's structure or ground state is in some doubt; see the notes after the results.", "structure": {"cell": {"a": 6.843, "c": 8.37}, "sites": [["Pd", "9b", 0.0304, 0.7607, 0], ["Cu", "3a", 0, 0, 0.5312], ["Al", "3a", 0, 0, 0.2285], ["Al", "9b", 0.1024, 0.3969, 0.4348]], "relaxed_in": "r²SCAN", "starting_structure": "a guess, made by putting other elements into another crystal's structure, and relaxing or resizing it with learned potentials", "slab": {"atoms": 24, "thickness_A": 10.3, "surface_cell": {"a": 4.84, "b": 6.84, "gamma": 90.0}}}, "values": {"mean_surface_energy_J_per_m2": 1.77, "work_function_eV": [4.71, 4.65], "mean_tensile_surface_stress_averaged_over_directions_N_per_m": 1.8, "outer_atoms_move_out_from_slab_middle_A": [{"Al": -0.11}, {"Al": -0.13}]}, "ground_state": {"method": "r²SCAN", "program": "dft", "energy_above_hull_meV_per_atom": 0, "magnetic_order": "none"}, "notes_on_the_results": {"notes": ["Another cut of this face gives 1.79 J/m², as the mean of its two sides.", "The remaining notes are on the crystal's structure and ground state.", "Learned potentials relaxed some other structures of this formula and put them higher, and DFT didn't calculate them, so one may still be lower."]}, "run_times": {"this_property": ["The learned potential PET-OMat, first guess at the structure, which DFT may not use (8 atoms): 9 s on 4 vCPUs (AMD EPYC).", "The learned potential PET-OMat, screening and relaxations of candidate slabs, 3 runs (at most 112 atoms): from 32 s (1 face) to 2.1 min (12 faces) on 16 vCPUs, summing to 3.8 min.", "r²SCAN relaxation in a fixed cell, 6 runs (24 atoms, cell with vacuum, 4 steps): from 46 s to 72 s (both of those: 48 k-points) on 16 vCPUs (Intel Xeon), summing to 5.8 min.", "r²SCAN single point, 9 runs: from 32 s (24 atoms, 96 k-points, cell with vacuum) to 1.9 min (24 atoms, 144 k-points, cell with vacuum) on 16 vCPUs, summing to 12 min.", "Together these used 5.7 vCPU-hours.", "These runs were for 6 cuts of its faces together."]}}